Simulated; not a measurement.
{"formula": "W5B21", "space_group": "P6_3/m", "property": "the elastic constants, and the bulk, shear and Young's moduli, in a hybrid", "method": {"name": "small strains in a hybrid, starting from the crystal as relaxed in r²SCANh", "program": "dft", "run_in": "r²SCANh", "as_run": ["The DFT code strained the relaxed crystal in r²SCANh. Its stresses are corrected for a coarse k-mesh by runs of r²SCAN. r²SCAN has next to no gap there, so that correction is rough. With unscreened exchange a metal's shear constants may be further off. In our tests of HSE06 on six metals, a third fewer k-points along each axis of the coarse mesh moved the bulk modulus by up to 1% and the shear modulus by up to 17%."], "by_quantity": ["elastic constant C₁₁, elastic constant C₁₂, elastic constant C₁₃, elastic constant C₃₃, elastic constant C₄₄, elastic constant C₆₆: r²SCANh; perhaps far from converged in the k-mesh; in the model cell's axes, which needn't be the real crystal's", "isotropic Poisson's ratio, isotropic shear modulus, isotropic Young's modulus: r²SCANh; perhaps far from converged in the k-mesh"], "in_general": "The crystal is strained slightly along each independent direction, in the hybrid that relaxed it and its own magnetic order. Each cell's atoms are relaxed on a coarse k-mesh, and r²SCAN's change of stress on a fine one corrects for that, except in a magnetic or correlated insulator, or where a strain nearly closes r²SCAN's gap. The moduli are Hill's means at 0 K. The DFT code relaxes the crystal and each strained cell's atoms, and gives the stresses. Our own scripts combine them and fit the constants.", "caveats": ["A hybrid's shear constants of a metal may be far from converged on this k-mesh, and any instability may be the mesh's. In one test in PBE0, C₁₁ − C₁₂ ran from −29 to +86 GPa over five meshes.", "Those differ slightly, which adds to the error of any difference between the runs, and can by itself fail a check.", "The compound usually called WB₄ is really about WB₄.₂, with triangles of B in place of a third of the W on one site, at random. This is an ordered model of it. Stoichiometric WB₄, made under high pressure, is calculated apart."]}, "values": {"bulk_modulus_in_GPa": 301, "shear_modulus_in_GPa": 263, "Young's_modulus_in_GPa": 611}, "structure": {"cell": {"a": 8.953, "c": 6.329}, "sites": [["W", "2a", 0, 0, 0.25], ["W", "2c", "1/3", "2/3", 0.25], ["W", "6h", -0.002, 0.3348, 0.25], ["B", "6h", 0.5474, 0.3357, 0.25], ["B", "12i", 0.1106, 0.2224, 0.0019], ["B", "12i", 0.1109, 0.5539, -0.005], ["B", "12i", 0.2197, 0.4438, -0.0036]], "relaxed_in": "r²SCANh", "starting_structure": "a guess, made by ordering the partly filled sites of the structure that Lech et al. measured in 2015"}, "notes_on_the_results": {"notes": ["The DFT code strained the relaxed crystal in r²SCANh. Its stresses are corrected for a coarse k-mesh by runs of r²SCAN. r²SCAN has next to no gap there, so that correction is rough. With unscreened exchange a metal's shear constants may be further off. In our tests of HSE06 on six metals, a third fewer k-points along each axis of the coarse mesh moved the bulk modulus by up to 1% and the shear modulus by up to 17%.", "Elastic constants in GPa (atoms relaxed under strains of about 2%, x along a and y in the plane of a and b): C₁₁ = 660, C₁₂ = 109, C₁₃ = 149, C₃₃ = 575, C₄₄ = 275.", "A polycrystal, by Hill's mean: bulk modulus 301 GPa, shear modulus 263 GPa, Young's modulus 611 GPa, Poisson's ratio 0.16.", "Held at r²SCANh's lattice and not its own, and with its atoms relaxed, r²SCAN gives a bulk modulus of 301 GPa and a shear modulus of 260 GPa."]}, "run_times": {"this_calculation": ["r²SCAN relaxation in a fixed cell for the elastic constants, 5 runs (52 atoms, 324 k-points): from 2.2 min to 5.7 min (both of those: 6 steps) on 16 vCPUs, summing to 17 min.", "r²SCANh relaxation in a fixed cell for the elastic constants, 4 runs (52 atoms, 12 k-points): from 4.4 min to 14 min (both of those: 7 steps) on 16 vCPUs, summing to 31 min.", "r²SCAN single point for the elastic constants, 4 runs (52 atoms, 12 k-points): 24 to 35 s each on 4 vCPUs (Intel Xeon), summing to 2.0 min.", "r²SCAN single point for the elastic constants, 4 runs (52 atoms, 324 k-points): 14 to 98 s each on 16 vCPUs, summing to 3.0 min.", "Together these used 14 vCPU-hours."]}}